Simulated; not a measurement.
{"formula": "MnSbF2", "space_group": "R-3m", "property": "relaxed structure and formation energy", "method": {"name": "r²SCAN+U+rVV10 (U = 1.7 eV on Mn)", "program": "dft", "known_error": "On oxides and halides with a U in our tests, it missed measured formation enthalpies by 0.03 eV per atom and volumes by 2% on average; but in 131 F-rich crystals, r²SCAN+rVV10, mostly without a U, made every volume smaller than the measured one, by 6% on average. Its competing phases and elements may have used any of our builds. Put on one zero, their energies agreed within 0.13 meV per atom in nine of ten, but about one magnetic run in fifty ended in another state."}, "notes": ["A learned potential took the relaxation's first steps, and DFT finished it. No distortion of lower symmetry was looked for, except any that an order of spins or orbitals brings, so the crystal may be unstable against one.", "The values with spin–orbit coupling rest on a further run, with no atom moved and the spins started along c. All the others leave it out.", "The hull is built from a list of measured and predicted phases of these elements, in the same method. Most of those were relaxed by a learned potential and then loosely by DFT, which in a few left the potential's cell as it was.", "The energies of the metals with a U, and of O₂, F₂ and Cl₂, each have a shift that is fitted to measured formation enthalpies.", "In our tests on fluorides of Cr and Co, the method favoured the metal's higher valence by about 0.2 eV per metal atom, which bears on the energy above the hull.", "The states at the Fermi level are averaged over about 0.1 eV.", "The formation energy is relative to Mn's fitted energy, rhombohedral Sb and F₂'s fitted energy.", "Our list of phases has no other structure of this formula, so none was compared.", "r²SCAN+U+rVV10 can choose the wrong magnetic order, or give one to a crystal that really has none."], "caution": "Some of these results are doubtful; see the notes after them.", "structure": {"cell": {"a": 3.224, "c": 26.489}, "sites": [["Mn", "3a", 0, 0, 0], ["Sb", "3b", 0, 0, 0.5], ["F", "6c", 0, 0, 0.3709]], "relaxed_in": "r²SCAN+U+rVV10 (U = 1.7 eV on Mn)", "before_relaxation": {"source": "a calculated one from the Alexandria database", "space_group": "R-3m", "cell": {"a": 3.259, "c": 28.055}, "sites": [["Mn", "3a", 0, 0, 0], ["Sb", "3b", 0, 0, 0.5], ["F", "6c", 0, 0, 0.3696]]}}, "values": {"formation_energy_eV_per_atom": -1.893, "energy_above_hull_meV_per_atom": 315, "band_gap_eV": 0.0, "states_at_fermi_level_per_eV_per_atom": 0.22, "unenhanced_sommerfeld_coefficient_mJ_per_K2_per_mol_of_atoms": 0.53, "density_g_per_cm3": 4.49, "volume_Å3_per_atom": 19.87, "magnetic_order": "ferromagnetic", "kind_of_order_is_decided_in_this_method": false, "net_moment_μB_per_formula_unit": 4.99, "formation_energy_with_spin_orbit_eV_per_atom": -1.897, "band_gap_with_spin_orbit_eV": 0.0, "states_at_fermi_level_with_spin_orbit_per_eV_per_atom": 0.23, "dimensions_of_bonding": 2, "is_polar": false, "nearest_neighbours_Å": {"Mn–F": 2.11, "Sb–Sb": 3.22}, "neighbours": {"Mn": "6 F at 2.11 Å [MnF₆ octahedron, angles 80 to 100°]", "Sb": "6 Sb at 3.22 Å", "F": "3 Mn at 2.11 Å"}, "shortest_distances_of_other_pairs_Å": {"Mn–Mn": 3.22}, "lowest_mixture_of_other_formulas": [{"formula": "MnF2", "space_group": "Pbcn", "share_of_atoms": 0.75, "formation_energy_eV_per_atom": -2.944, "structure_is_from": "the Materials Project"}, {"formula": "Sb", "share_of_atoms": 0.25}], "energy_above_that_mixture_meV_per_atom": 315}, "notes_on_the_results": {"notes": ["In a separate calculation of its elastic constants at 0 K, a strain lowered the structure's energy, so it came out mechanically unstable. These values are for it undistorted.", "Through its 6 F, Mn shares edges with 6 Mn. That count leaves out Sb.", "The strongest bonds, judged by their lengths, form layers, and the shortest contact between those is Sb–F at 3.42 Å.", "The MnF₂ in the mixture lies 3 meV per atom below its usual form, which is in space group P4_2/mnm (COD 9007535).", "The magnetic order is undecided, since the lowest states are too close to rank with confidence.", "Occupations of the d shells' natural orbitals, out of 1 for each spin, with U = 1.7 eV on Mn: Mn, majority 1.00 × 5 and minority 0.07 × 2, 0.02 × 3.", "The electrons with a U may settle in several states, and this is the lowest that a search found in this cell.", "The crystal comes out as a metal with its U, which suits insulators: a U favours moments, and an order of charges or orbitals that would open a gap can be missed."]}, "run_times": {"relaxation_and_ground_state": ["The learned potential PET-OMat, first guess at the structure, which DFT may not use (4 atoms): 9 s on 4 vCPUs (Intel Xeon).", "r²SCAN+U+rVV10 single point, 8 runs (spin-polarised): from 6 s (4 atoms, 100 k-points, light settings) to 18 s (4 atoms, 98 k-points) on 4 vCPUs (AMD EPYC), summing to 79 s.", "r²SCAN+U+rVV10 single point, 4 runs (spin-polarised, light settings): from 7 s (8 atoms, 200 k-points) to 19 s (16 atoms, 400 k-points) on 16 vCPUs (AMD EPYC), summing to 42 s.", "r²SCAN+U+rVV10 search for the lowest filling of the orbitals, 2 runs (4 atoms, 49 k-points, spin-polarised, light settings): 6 to 8 s each on 4 vCPUs (AMD EPYC).", "r²SCAN+U+rVV10 relaxation, 6 runs (spin-polarised): from 10 s (4 atoms, 578 k-points, 6 steps) to 3.4 min (16 atoms, 1,568 k-points, 3 steps) on 16 vCPUs (AMD EPYC), summing to 5.8 min.", "r²SCAN+U+rVV10 single point with band energies (4 atoms, 6,272 k-points, bands at 276 k-points, spin-polarised): 19 s on 16 vCPUs (AMD EPYC).", "r²SCAN+U+rVV10 single point with density of states (4 atoms, 2,000 k-points, spin-polarised): 18 s on 16 vCPUs (AMD EPYC).", "r²SCAN+U+rVV10+SOC single point with density of states (4 atoms, 2,000 k-points): 24 s on 16 vCPUs (AMD EPYC).", "Together these used 2.1 vCPU-hours."]}}